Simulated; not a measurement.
{"formula": "Sr2CaAsN", "space_group": "Imma", "property": "electronic permittivity and Born charges", "method": {"name": "HSE06 perturbation theory, with the ions held, on the structure from r²SCAN+rVV10", "program": "dft", "known_error": "In our tests of HSE06 on 19 crystals without moments, the electronic permittivity was typically 2% from the measured one, and at worst 35% too low."}, "notes": ["Those differ slightly, which adds to the error of any difference between the runs, and can by itself fail a check."], "caution": "Some of these results are doubtful; see the notes after them.", "values": {"electronic_permittivity": null, "refractive_index": null, "principal_refractive_indices": null, "birefringence": null, "reflectance_below_the_gap": null, "electronic_polarisability_Å3_per_formula_unit": null, "electronic_permittivity_tensor": null, "born_charges_e": null}, "structure": {"cell": {"a": 7.134, "b": 9.409, "c": 7.241}, "sites": [["Sr", "8g", 0.25, 0.0302, 0.25], ["Ca", "4e", 0, 0.25, 0.9323], ["As", "4e", 0, 0.25, 0.516], ["N", "4a", 0, 0, 0]], "relaxed_in": "r²SCAN+rVV10", "starting_structure": "a calculated one, made by putting other elements into a structure from the Materials Project or the Crystallography Open Database and relaxing it with the learned potential PET-OMat"}, "ground_state": {"method": "r²SCAN+rVV10", "program": "dft", "energy_above_hull_meV_per_atom": 16, "magnetic_order": "none"}, "notes_on_the_results": {"notes": ["The numbers that follow are only as calculated, and are too unsure to count as results. The response to a field didn't converge with the k-points of our usual mesh, and no finer one was run.", "Electronic permittivity ε∞, with the ions held: 7.17 along a, 6.57 along b and 7.13 along c, with a mean of 6.96. Well below the gap and above the vibrations, the mean gives a refractive index of 2.638, and the birefringence is 0.115.", "Born charges in e, as means over directions: Sr +2.36 (principal values +2.17, +2.32 and +2.58), Ca +2.39, As −3.13, N −3.97.", "Where the gap without exact exchange is narrow or closed, as it is here, HSE06's electronic permittivity can be far off.", "The structure's stability wasn't tested in HSE06. In r²SCAN+rVV10 a vibration at Γ is imaginary, at 44i cm⁻¹.", "The remaining notes are on the crystal's structure and ground state.", "At its size, the gap in r²SCAN+rVV10 is typically 20 to 40% too narrow, by our tests, and can be under half the real one."]}, "run_times": {"this_property": ["HSE06 single point (10 atoms, 45 k-points): 16 s on 16 vCPUs (AMD EPYC).", "HSE06 DFPT permittivity and Born charges with their ground state (10 atoms, 45 k-points): 17 min on 32 vCPUs (AMD EPYC).", "r²SCAN DFPT permittivity and Born charges with their ground state (10 atoms, 45 k-points): 71 s on 16 vCPUs (AMD EPYC).", "r²SCAN DFPT permittivity and Born charges with their ground state (10 atoms, 192 k-points, further k-points of its own for the field's response): 6.1 min on 4 vCPUs (Intel Xeon Platinum 8259CL).", "Together these used 9.8 vCPU-hours."]}}